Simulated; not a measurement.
{"formula": "Sr3CaMn2Ti2O12", "space_group": "Cmm2", "property": "Bader charges", "method": {"name": "r²SCAN+U (U = 1.7 eV on Mn and 1.4 eV on Ti), with Bader's analysis of the density", "program": "our DFT code", "known_error": "In our tests on over 100 crystals, our DFT code's and VASP's mean charges of an element differed by 0.01 e in the median, and by about 0.3 e at most, in perchlorates, where our DFT code's match a calculation with all the electrons."}, "notes": ["Sites are numbered by element in the order of the structure's list, and are given only where an element's atoms differ by 0.05 e or more.", "A Bader charge is not an oxidation state: in a salt it's usually smaller, and in an alloy it also counts how the atoms share the space.", "Our own script averages the atoms' charges, and gives any maximum of the density on a bond between two like atoms of a non-metal or metalloid to those atoms.", "The remaining notes are on the crystal's structure and ground state.", "In our tests on oxides, the gap in r²SCAN with a U missed measured ones by 0.5 eV on average, and was about as often too wide as too narrow.", "r²SCAN+U can choose the wrong magnetic order, or give one to a crystal that really has none."], "values": {"mean_charges_e": {"Sr": 1.62, "Ca": 1.64, "Mn": 2.03, "Ti": 2.37, "O": -1.28}, "charges_of_unlike_sites_e": {"O1": -1.23, "O2": -1.24, "O3": -1.32, "O4": -1.33, "O5": -1.28, "O6": -1.27, "O7": -1.28, "O8": -1.23, "O9": -1.32, "O10": -1.28}, "mean_basin_volumes_Å3": {"Sr": 15.0, "Ca": 12.0, "Mn": 6.5, "Ti": 6.5, "O": 12.0}}, "structure": {"cell": {"a": 10.861, "b": 10.862, "c": 7.679}, "sites": [["Sr", "4d", 0.2474, 0, 0], ["Sr", "4d", 0.2478, 0, 0.4951], ["Sr", "4e", 0, 0.2476, -0.0006], ["Ca", "4e", 0, 0.2429, 0.4895], ["Mn", "2a", 0, 0, 0.2483], ["Mn", "2a", 0, 0, 0.7453], ["Mn", "4c", 0.25, 0.25, 0.2484], ["Ti", "2b", 0, 0.5, 0.249], ["Ti", "2b", 0, 0.5, 0.7455], ["Ti", "4c", 0.25, 0.25, 0.7445], ["O", "2a", 0, 0, 0.4973], ["O", "2a", 0, 0, 0.9998], ["O", "2b", 0, 0.5, 0.4972], ["O", "2b", 0, 0.5, 0.9996], ["O", "4c", 0.25, 0.25, 0.003], ["O", "4c", 0.25, 0.25, 0.4935], ["O", "8f", 0.1219, 0.1234, 0.7448], ["O", "8f", 0.123, 0.1259, 0.2526], ["O", "8f", 0.1254, 0.3742, 0.7469], ["O", "8f", 0.1267, 0.372, 0.251]], "relaxed_in": "r²SCAN+U (U = 1.7 eV on Mn and 1.4 eV on Ti)", "starting_structure": "a calculated one from the Materials Project"}, "ground_state": {"method": "r²SCAN+U", "program": "our DFT code", "energy_above_hull_meV_per_atom": 28, "magnetic_order": "ferrimagnetic"}, "run_times": {"this_property": ["Our DFT code, r²SCAN+U single point with Bader charges (40 atoms, 96 k-points, spin-polarised): 2.1 min on 16 vCPUs (AMD EPYC)."]}}